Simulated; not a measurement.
{"formula": "Cs4U3Mo3O20", "space_group": "P1", "property": "electric field gradients and quadrupole couplings", "method": {"name": "r²SCAN", "program": "dft", "known_error": "In our tests on 74 crystals, 83 quadrupole couplings of various elements lay typically 10% from the measured ones, and within 25% four times in five, though small ones can be far off."}, "notes": ["The gradients are for atoms at rest. Vzz is the tensor's principal value of largest size. A coupling is the size of eQVzz/h, for the isotope's tabulated quadrupole moment Q (Stone, IAEA, INDC(NDS)-0833, 2021). A site's number counts its element's sites in the structure's order. The gradients are calculated with harder PAW data than usual, which can change the gradients at elements other than U by about a tenth.", "Spin–orbit coupling is left out, which can move the gradients at and beside U. In our tests it moved some heavy elements' by next to nothing, and Bi's in Bi₂Se₃ by over half.", "The remaining notes are on the crystal's structure and ground state.", "Where empty 5f levels set the gap, that in r²SCAN can be far narrower than a hybrid functional's, and we haven't tested it against measurement.", "With spin–orbit coupling a gap in r²SCAN is usually too narrow, so it needn't be nearer the real one than the gap without."], "caution": "Some of these results are doubtful; see the notes after them.", "structure": {"cell": {"a": 7.633, "b": 7.928, "c": 9.792, "alpha": 79.46, "beta": 81.96, "gamma": 87.88}, "sites": [["Cs", "1a", 0, 0, 0], ["Cs", "1a", 0.0064, 0.5317, 0.7733], ["Cs", "1a", 0.2085, 0.4606, 0.2383], ["Cs", "1a", 0.8819, 0.0128, 0.48], ["U", "1a", 0.4981, 0.7667, 0.8788], ["U", "1a", 0.5039, 0.2787, 0.8893], ["U", "1a", 0.5351, 0.5974, 0.5327], ["Mo", "1a", 0.3751, 0.0925, 0.6117], ["Mo", "1a", 0.4361, 0.9431, 0.2331], ["Mo", "1a", 0.7227, 0.4713, 0.1724], ["O", "1a", 0.1501, 0.0977, 0.6688], ["O", "1a", 0.2081, 0.9353, 0.2774], ["O", "1a", 0.2651, 0.7122, 0.9249], ["O", "1a", 0.2712, 0.3235, 0.9421], ["O", "1a", 0.2995, 0.5994, 0.524], ["O", "1a", 0.387, 0.1261, 0.43], ["O", "1a", 0.4188, 0.0375, 0.8454], ["O", "1a", 0.4739, 0.8719, 0.6377], ["O", "1a", 0.4827, 0.7973, 0.114], ["O", "1a", 0.4897, 0.2866, 0.6333], ["O", "1a", 0.5085, 0.1439, 0.1289], ["O", "1a", 0.5221, 0.5465, 0.7619], ["O", "1a", 0.5686, 0.8458, 0.3652], ["O", "1a", 0.5768, 0.4776, 0.3325], ["O", "1a", 0.5969, 0.4878, 0.0239], ["O", "1a", 0.7331, 0.8158, 0.8362], ["O", "1a", 0.7382, 0.2353, 0.846], ["O", "1a", 0.7732, 0.6018, 0.5275], ["O", "1a", 0.8536, 0.2868, 0.1945], ["O", "1a", 0.8693, 0.6388, 0.1403]], "relaxed_in": "r²SCAN", "starting_structure": "a measured one from the Crystallography Open Database"}, "values": {"sites": {"Cs1": {"Vzz_1e21_V_per_m2": -3.28, "asymmetry": 0.79, "isotope": "133Cs", "quadrupole_coupling_size_MHz": 0.272, "highest_NQR_line_MHz": 0.054}, "Cs2": {"Vzz_1e21_V_per_m2": -7.41, "asymmetry": 0.25, "isotope": "133Cs", "quadrupole_coupling_size_MHz": 0.615, "highest_NQR_line_MHz": 0.131}, "Cs3": {"Vzz_1e21_V_per_m2": -8.03, "asymmetry": 0.4, "isotope": "133Cs", "quadrupole_coupling_size_MHz": 0.666, "highest_NQR_line_MHz": 0.14}, "Cs4": {"Vzz_1e21_V_per_m2": 5.98, "asymmetry": 0.57, "isotope": "133Cs", "quadrupole_coupling_size_MHz": 0.496, "highest_NQR_line_MHz": 0.103}, "U1": {"Vzz_1e21_V_per_m2": 85.1, "asymmetry": 0.48, "Vzz_axis": "towards a neighbouring O"}, "U2": {"Vzz_1e21_V_per_m2": 82.0, "asymmetry": 0.59, "Vzz_axis": "towards a neighbouring O"}, "U3": {"Vzz_1e21_V_per_m2": 83.7, "asymmetry": 0.78, "Vzz_axis": "along a (towards a neighbouring O)"}, "Mo1": {"Vzz_1e21_V_per_m2": -6.29, "asymmetry": 0.81, "isotope": "95Mo", "quadrupole_coupling_size_MHz": 3.35, "highest_NQR_line_MHz": 0.913}, "Mo2": {"Vzz_1e21_V_per_m2": 12.1, "asymmetry": 0.52, "isotope": "95Mo", "quadrupole_coupling_size_MHz": 6.44, "highest_NQR_line_MHz": 1.84}, "Mo3": {"Vzz_1e21_V_per_m2": 5.08, "asymmetry": 0.6, "isotope": "95Mo", "quadrupole_coupling_size_MHz": 2.7, "highest_NQR_line_MHz": 0.764}, "O1": {"Vzz_1e21_V_per_m2": -1.72, "asymmetry": 0.51, "isotope": "17O", "quadrupole_coupling_size_MHz": 1.07, "highest_NQR_line_MHz": 0.306}, "O2": {"Vzz_1e21_V_per_m2": -1.15, "asymmetry": 0.66, "isotope": "17O", "quadrupole_coupling_size_MHz": 0.709, "highest_NQR_line_MHz": 0.198}, "O3": {"Vzz_1e21_V_per_m2": 1.3, "asymmetry": 0.88, "isotope": "17O", "quadrupole_coupling_size_MHz": 0.805, "highest_NQR_line_MHz": 0.217}, "O4": {"Vzz_1e21_V_per_m2": 1.33, "asymmetry": 0.78, "isotope": "17O", "quadrupole_coupling_size_MHz": 0.821, "highest_NQR_line_MHz": 0.225}, "O5": {"Vzz_1e21_V_per_m2": 1.05, "asymmetry": 0.17, "isotope": "17O", "quadrupole_coupling_size_MHz": 0.647, "highest_NQR_line_MHz": 0.193}, "O6": {"Vzz_1e21_V_per_m2": 2.35, "asymmetry": 0.35, "isotope": "17O", "quadrupole_coupling_size_MHz": 1.46, "highest_NQR_line_MHz": 0.427}, "O7": {"Vzz_1e21_V_per_m2": -3.29, "asymmetry": 0.74, "isotope": "17O", "quadrupole_coupling_size_MHz": 2.04, "highest_NQR_line_MHz": 0.562}, "O8": {"Vzz_1e21_V_per_m2": 4.02, "asymmetry": 0.17, "isotope": "17O", "quadrupole_coupling_size_MHz": 2.49, "highest_NQR_line_MHz": 0.743}, "O9": {"Vzz_1e21_V_per_m2": 2.67, "asymmetry": 0.94, "isotope": "17O", "quadrupole_coupling_size_MHz": 1.65, "highest_NQR_line_MHz": 0.441}, "O10": {"Vzz_1e21_V_per_m2": 3.64, "asymmetry": 0.26, "isotope": "17O", "quadrupole_coupling_size_MHz": 2.25, "highest_NQR_line_MHz": 0.667}, "O11": {"Vzz_1e21_V_per_m2": 2.9, "asymmetry": 0.97, "isotope": "17O", "quadrupole_coupling_size_MHz": 1.79, "highest_NQR_line_MHz": 0.477}, "O12": {"Vzz_1e21_V_per_m2": -2.91, "asymmetry": 0.19, "isotope": "17O", "quadrupole_coupling_size_MHz": 1.8, "highest_NQR_line_MHz": 0.537}, "O13": {"Vzz_1e21_V_per_m2": 2.87, "asymmetry": 0.43, "isotope": "17O", "quadrupole_coupling_size_MHz": 1.78, "highest_NQR_line_MHz": 0.516}, "O14": {"Vzz_1e21_V_per_m2": 2.95, "asymmetry": 0.34, "isotope": "17O", "quadrupole_coupling_size_MHz": 1.83, "highest_NQR_line_MHz": 0.537}, "O15": {"Vzz_1e21_V_per_m2": 3.39, "asymmetry": 0.21, "isotope": "17O", "quadrupole_coupling_size_MHz": 2.1, "highest_NQR_line_MHz": 0.623}, "O16": {"Vzz_1e21_V_per_m2": 1.31, "asymmetry": 0.4, "isotope": "17O", "quadrupole_coupling_size_MHz": 0.812, "highest_NQR_line_MHz": 0.237}, "O17": {"Vzz_1e21_V_per_m2": 1.26, "asymmetry": 0.32, "isotope": "17O", "quadrupole_coupling_size_MHz": 0.778, "highest_NQR_line_MHz": 0.229}, "O18": {"Vzz_1e21_V_per_m2": -1.39, "asymmetry": 0.88, "isotope": "17O", "quadrupole_coupling_size_MHz": 0.861, "highest_NQR_line_MHz": 0.232}, "O19": {"Vzz_1e21_V_per_m2": -2.28, "asymmetry": 0.16, "isotope": "17O", "quadrupole_coupling_size_MHz": 1.41, "highest_NQR_line_MHz": 0.421}, "O20": {"Vzz_1e21_V_per_m2": -2.13, "asymmetry": 0.35, "isotope": "17O", "quadrupole_coupling_size_MHz": 1.32, "highest_NQR_line_MHz": 0.386}}}, "ground_state": {"method": "r²SCAN", "program": "dft", "energy_above_hull_meV_per_atom": 0, "magnetic_order": "none"}, "notes_on_the_results": {"notes": ["Where the asymmetry is near 1, Vzz's sign and axis say little."]}, "run_times": {"this_property": ["r²SCAN single point with electric field gradients (30 atoms, 75 k-points, 800 eV cutoff): 4.3 min on 16 vCPUs (AMD EPYC)."]}}